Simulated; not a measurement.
{"formula": "Ti3NiIr2ZnAl2", "space_group": "Amm2", "property": "Bader charges", "method": {"name": "r²SCAN, with Bader's analysis of the density", "program": "our DFT code", "known_error": "In our tests on over 100 crystals, our DFT code's and VASP's mean charges of an element differed by 0.01 e in the median, and by about 0.3 e at most, in perchlorates, where our DFT code's match a calculation with all the electrons."}, "notes": ["A Bader charge is not an oxidation state: in a salt it's usually smaller, and in an alloy it also counts how the atoms share the space.", "Our own script averages the atoms' charges, and gives any maximum of the density on a bond between two like atoms of a non-metal or metalloid to those atoms.", "Electrons between the atoms, as in an electride, count as an atom's unless the density has a maximum there.", "The values leave out spin–orbit coupling."], "values": {"mean_charges_e": {"Ti": 1.46, "Ni": -2.35, "Ir": -2.56, "Zn": -0.12, "Al": 1.61}, "mean_basin_volumes_Å3": {"Ti": 9.8, "Ni": 21.1, "Ir": 25.6, "Zn": 13.9, "Al": 7.7}}, "structure": {"cell": {"a": 2.977, "b": 12.3, "c": 7.16}, "sites": [["Ti", "2a", 0, 0, 0], ["Ti", "4d", 0, 0.1908, 0.4052], ["Ni", "2a", 0, 0, 0.6026], ["Ir", "4e", 0.5, 0.1702, 0.0983], ["Zn", "2b", 0.5, 0, 0.3308], ["Al", "4e", 0.5, 0.1313, 0.7367]], "relaxed_in": "r²SCAN", "starting_structure": "a calculated one from the Open Quantum Materials Database"}, "ground_state": {"method": "r²SCAN", "program": "our DFT code", "energy_above_hull_meV_per_atom": 26, "magnetic_order": "none"}, "run_times": {"this_property": ["Our DFT code, r²SCAN single point with Bader charges (9 atoms, 660 k-points): 53 s on 4 vCPUs (AMD EPYC)."]}}